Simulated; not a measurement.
{"material": "amorphous Ge₅Te₇₆Se₁₉", "nominal_atomic_percent": {"Ge": 5.0, "Se": 19.0, "Te": 76.0}, "how_its_cells_were_made": "A learned potential (a NEP) cooled 6 melts of about 100 atoms (starting temperature 1200 K) at 0.7 K/ps, under 0.3 GPa, and another, PET-MAD, annealed them. VASP, in r²SCAN+rVV10 without spin, then relaxed each glass's atoms and volume at 0 K. The melts were cooled under a load, which was chosen to bring six trial glasses near their measured densities. So fast a quench leaves more disorder than a real glass has, and the composition may really crystallise or unmix.", "cell": "Number 6 of 6. One cell's values scatter about the glass's.", "atoms_in_the_cell": {"Ge": 5, "Se": 19, "Te": 76}, "structure": {"method": "A learned potential's quench, last relaxed in r²SCAN+rVV10 by our DFT code.", "cubic_cell_side_angstrom": 15.313, "positions_angstrom": {"Ge": [[9.1, 6.26, 3.4], [9.62, 4.52, 0.9], [4.68, 4.55, 2.34], [7.9, 12.1, 1.19], [6.43, 2.64, 0.56]], "Se": [[10.76, 7.93, 3.51], [4.98, 9.75, 6.16], [8.4, 14.4, 1.52], [2.16, 6.34, 14.06], [6.3, 2.89, 2.93], [3.51, 5.38, 6.15], [5.52, 13.03, 12.61], [5.05, 4.5, 15.28], [0.67, 14.84, 1.9], [10.25, 4.16, 3.17], [8.7, 2.61, 15.15], [1.57, 5.08, 7.49], [5.77, 0.59, 14.94], [13.54, 14.59, 10.23], [5.51, 12.06, 1.39], [8.86, 8.18, 13.14], [8.13, 6.34, 1.23], [8.75, 10.52, 2.75], [5.05, 6.61, 3.47]], "Te": [[9.41, 6.94, 9.33], [11.48, 0.52, 13.48], [12.21, 1.47, 8.65], [3.82, 6.83, 10.23], [11.22, 11.12, 2.29], [1.09, 1.1, 9.73], [9.76, 14.26, 3.7], [15.2, 11.84, 3.41], [2.71, 1.76, 4.55], [1.77, 11.05, 7.05], [4.51, 8.04, 0.54], [7.96, 13.64, 13.11], [1.94, 11.29, 1.71], [11.3, 14.09, 11.35], [4.88, 3.22, 6.24], [2.28, 15.06, 7.53], [5.43, 9.81, 2.56], [5.65, 13.82, 10.11], [2.08, 8.23, 4.26], [11.84, 8.96, 0.64], [9.29, 8.41, 6.98], [4.36, 9.79, 13.67], [2.22, 3.71, 2.66], [10.69, 9.11, 11.57], [5.97, 15.28, 7.28], [12.39, 11.94, 6.29], [3.49, 0.08, 0.79], [11.59, 5.15, 14.58], [13.98, 4.57, 0.69], [4.63, 15.2, 3.51], [11.85, 7.73, 5.9], [5.63, 8.01, 11.95], [14.18, 6.71, 2.53], [6.15, 9.33, 8.34], [14.94, 5.19, 10.87], [3.14, 4.53, 11.8], [14.0, 7.4, 12.53], [5.62, 12.53, 6.27], [6.84, 2.92, 10.09], [13.18, 3.94, 5.43], [12.32, 14.5, 2.5], [12.61, 10.07, 13.57], [14.66, 2.6, 7.92], [15.26, 14.32, 14.88], [11.85, 13.57, 15.25], [12.24, 5.63, 9.75], [14.77, 12.77, 11.8], [0.04, 5.74, 5.3], [13.71, 7.77, 8.43], [3.26, 13.11, 4.91], [14.82, 9.25, 4.51], [11.41, 2.93, 10.93], [11.97, 14.62, 6.01], [2.4, 10.48, 9.74], [14.2, 2.89, 12.34], [1.23, 8.43, 12.99], [0.62, 11.46, 14.67], [2.11, 12.89, 10.95], [7.29, 6.96, 5.17], [1.3, 2.76, 13.98], [3.78, 2.36, 10.02], [1.68, 7.18, 1.6], [13.5, 10.15, 9.84], [7.31, 11.79, 9.1], [6.86, 4.72, 7.85], [9.49, 3.96, 7.22], [9.18, 1.88, 5.44], [14.39, 1.98, 3.83], [12.77, 2.01, 1.61], [8.84, 11.33, 14.19], [0.1, 13.21, 7.31], [8.78, 15.02, 7.11], [11.23, 11.31, 8.77], [6.52, 4.63, 12.21], [2.22, 0.27, 13.36], [9.18, 5.64, 12.59]]}}, "density": {"method": "The volume that VASP's r²SCAN+rVV10 gave after the learned potential's quench.", "known_error": "It was about 4% under the measured density in 32 chalcogenide glasses and films.", "g_per_cm3": 5.35}, "thermal_conductivity": {"method": "Calculated by the harmonic theory of Allen and Feldman, in r²SCAN+rVV10 without spin, by our plane-wave PAW DFT code. That relaxed the cell's atoms again at its volume, to 0.003 eV/Å, and found its force constants by perturbation theory, at 300 eV and Γ. They were interpolated to 4×4×4 wavevectors, with the long-ranged forces of the Born charges. A mode's diffusivity sums its couplings to the others by the heat flux, and we gave that sum's delta function a Gaussian's standard deviation of 0.26 meV, which is four spacings of the lower half of the modes. The modes have Bose–Einstein statistics, and the structure is frozen at every temperature. Anharmonicity, the long free paths of sound waves, any electrons' heat and a film's interfaces are left out.", "known_error": "It usually reads low, and it failed its check on changes. For about 35 chalcogenide glasses and films at room temperature, it gave a median of about 0.75 of the measured value, and 0.6 to 1.15 for eight in ten. Most bulk selenides read about 0.7, as did Ge₂Sb₂Te₅, the best-measured film, while one laboratory's films and two Te-rich glasses mostly read high. It followed the changes among bulk Ge–Ga–Se glasses, but among like tellurides it did worse than assuming none. Other temperatures are unchecked, and many such glasses soften or crystallise below 600 K.", "at_300_k_w_per_m_k": 0.131, "along_x_y_and_z_at_300_k_w_per_m_k": [0.128, 0.127, 0.137], "by_temperature_w_per_m_k": {"100 K": 0.124, "150 K": 0.128, "200 K": 0.13, "250 K": 0.13, "300 K": 0.131, "400 K": 0.131, "500 K": 0.131, "600 K": 0.131}}, "dielectric_response": {"method": "Perturbation theory in r²SCAN+rVV10 by our DFT code, on one shifted k-point, with the ions' part from the harmonic modes at Γ. One soft mode can dominate that part in a cell.", "known_error": "These weren't checked against measurements, and defect levels in a quenched cell's gap can inflate them. In 99 chalcogenide cells the electronic constant was a median 6% above that of a method in VASP, and the static one 9%. In this cell, the program warned that the k-points may be too few for this response.", "electronic_dielectric_constant": 16.6, "static_dielectric_constant": 37.8, "mean_born_charges_e": {"Ge": 2.68, "Se": -1.56, "Te": 0.21}}, "run_times": ["r²SCAN+rVV10 relaxation, perturbation theory with a field and Allen–Feldman sums in our DFT code (100 atoms): 3,276 s on 16 vCPUs (AMD EPYC)."]}